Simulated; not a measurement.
{"formula": "GdPuO4", "space_group": "I4_1/amd", "property": "relaxed structure and formation energy", "method": {"name": "r²SCAN+U (U = 1 eV on Pu)", "program": "dft", "known_error": "On 18 oxides and halides of Np and Pu in our tests, each left out of the fit of its elements' energies, it missed measured formation enthalpies by 0.04 eV per atom on average, but, partly against estimated enthalpies, it put some halides 0.05 to 0.27 too low."}, "notes": ["A learned potential took the relaxation's first steps, and DFT finished it. No distortion of lower symmetry was looked for, except any that an order of spins or orbitals brings, so the crystal may be unstable against one.", "The values with spin–orbit coupling rest on a further run, with no atom moved and the spins started along c. All the others leave it out.", "The hull is built from a list of measured and predicted phases of these elements, in the same method. Most of those were relaxed by a learned potential and then loosely by DFT, which in a few left the potential's cell as it was.", "The energies of the metals with a U, and of O₂, F₂ and Cl₂, each have a shift that is fitted to measured formation enthalpies.", "The density takes Pu's mass number as 244.", "The formation energy is relative to ferromagnetic hcp Gd, Pu's fitted energy and O₂'s fitted energy.", "Our list of phases has no other structure of this formula, so none was compared.", "The moments on plutonium are the spins alone, without the orbital moment, which opposes the spin and is usually as large or larger. The real moments on plutonium, and their order, may be quite different, or they may vanish.", "Plutonium has no stable isotope, so this crystal is radioactive.", "The formation energy isn't corrected for spin–orbit coupling.", "In our tests on NpO₂ and PuO₂, the gap in r²SCAN+U was 0.9 to 1.4 eV too narrow (against the measured gaps in McCleskey et al., J. Appl. Phys. 113, 013515, 2013).", "r²SCAN+U can choose the wrong magnetic order, or give one to a crystal that really has none."], "caution": "Some of these results are doubtful; see the notes after them.", "structure": {"origin_choice": 2, "cell": {"a": 5.376, "c": 10.642}, "sites": [["Gd", "4a", 0, 0.75, 0.125], ["Pu", "4b", 0, 0.25, 0.375], ["O", "16f", 0.2663, 0, 0]], "relaxed_in": "r²SCAN+U (U = 1 eV on Pu)", "before_relaxation": {"source": "a guess, made by putting other elements into another crystal's structure, and relaxing or resizing it with learned potentials", "space_group": "I4_1/amd", "origin_choice": 2, "cell": {"a": 5.388, "c": 10.683}, "sites": [["Gd", "4a", 0, 0.75, 0.125], ["Pu", "4b", 0, 0.25, 0.375], ["O", "16f", 0.2653, 0, 0]]}}, "values": {"formation_energy_eV_per_atom": -3.44, "energy_above_hull_meV_per_atom": 5, "band_gap_eV": 0.43, "gap_is_direct": true, "least_direct_gap_eV": 0.43, "density_g_per_cm3": 10.05, "volume_Å3_per_atom": 12.81, "magnetic_order": "ferromagnetic", "kind_of_order_is_decided_in_this_method": true, "net_moment_μB_per_formula_unit": 10.0, "band_gap_with_spin_orbit_eV": 0.51, "dimensions_of_bonding": 3, "is_polar": false, "nearest_neighbours_Å": {"Pu–O": 2.27, "Gd–O": 2.37}, "neighbours": {"Gd": "8 O at 2.37 Å [GdO₈ cube]", "Pu": "8 O at 2.27 Å [PuO₈ cube]", "O": "2 Pu at 2.27 Å and 2 Gd at 2.37 Å"}, "shortest_distances_of_other_pairs_Å": {"Gd–Gd": 3.78, "Gd–Pu": 3.78, "Pu–Pu": 3.78}, "lowest_mixture_of_other_formulas": [{"formula": "Gd2Pu3O10", "space_group": "P1", "share_of_atoms": 0.781, "formation_energy_eV_per_atom": -3.488, "structure_is_by_analogy": true}, {"formula": "Gd6PuO12", "space_group": "R-3", "share_of_atoms": 0.198, "formation_energy_eV_per_atom": -3.636, "structure_is_by_analogy": true}, {"formula": "O2", "share_of_atoms": 0.021}], "energy_above_that_mixture_meV_per_atom": 5}, "notes_on_the_results": {"notes": ["Through its 8 O, Gd shares edges with 4 Gd and 8 Pu. Through its 8 O, Pu shares edges with 8 Gd and 4 Pu.", "The relaxed crystal is itself among the listed phases, one built by analogy with a form of GdNbO₄.", "The gap depends on the magnetic order: on the k-points of the final runs in r²SCAN+U, an order with opposed spins at +7.0 meV per Gd or Pu atom has a gap about 0.4 eV wider than the given order's.", "Occupations of the f shells' natural orbitals, out of 1 for each spin, with U = 1 eV on Pu: Pu, majority 0.99 × 2, 0.98, 0.27, 0.25 × 2, 0.24 and minority 0.22, 0.12 × 3, 0.06 × 2, 0.05. These 5f orbitals are found without spin–orbit coupling, which would mix them, so the real states are combinations of them.", "The electrons with a U may settle in several states, and this is the lowest that a search found in this cell.", "The band gap is direct, at Γ. Both edges of the gap belong to the majority spin.", "Spin–orbit coupling changes the gap by at most a third, and on average narrows the direct gaps by under a third of the least one, so the bands are taken not to be inverted by it."]}, "run_times": {"relaxation_and_ground_state": ["The learned potential PET-OMat, first guess at the structure, which DFT may not use (12 atoms): 6 s on 4 vCPUs (AMD EPYC).", "r²SCAN+U single point, 11 runs (12 atoms, spin-polarised): from 11 s (75 k-points) to 1.8 min (245 k-points) on 4 vCPUs, summing to 7.9 min.", "r²SCAN+U single point, 13 runs (spin-polarised): from 19 s (24 atoms, 64 k-points, light settings) to 9.5 min (48 atoms, 128 k-points) on 16 vCPUs, summing to 21 min.", "r²SCAN+U search for the lowest filling of the orbitals, 2 runs (12 atoms, 16 k-points, spin-polarised, light settings): 18 to 86 s each on 4 vCPUs.", "r²SCAN+U relaxation (12 atoms, 147 k-points, spin-polarised, 6 steps): 41 s on 16 vCPUs (Intel Xeon).", "r²SCAN+U single point with band energies, 2 runs (12 atoms, 8×8×8 k-mesh, spin-polarised): 18 s (bands at 3 k-points) and 38 s (bands at 90 k-points) on 16 vCPUs.", "r²SCAN+U single point with band energies (12 atoms, 75 k-points, bands at 10 k-points, spin-polarised): 44 s on 4 vCPUs (Intel Xeon).", "r²SCAN+U+SOC single point with band energies, 2 runs (12 atoms, 75 k-points): 70 s (bands at 10 k-points) and 70 s (with a search for the band edges over many further k-points) on 16 vCPUs.", "Together these used 7.3 vCPU-hours."]}}